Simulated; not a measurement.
{"formula": "MoMnRh2", "space_group": "I4/mmm", "property": "orbital make-up of the electronic states", "method": {"name": "r²SCAN, with Löwdin's projections of the states", "program": "our DFT code", "known_error": "In our tests on 61 crystals, our DFT code and VASP agreed within 0.05 eV on a centre and 1 point on a share nine times in ten, but another choice of orbitals often changes a share by 10 to 60% of itself, and typically moves a centre by 0.1 eV, or by 0.3 for an early metal's d and 0.7 for a metal's p."}, "notes": ["Our DFT code projects the states on free atoms' orbitals, made orthogonal by Löwdin's method, and our own script averages over energy, so counts and shares are approximate.", "A shell's centre is the mean energy of the middle 80% of its filled states, over all its element's atoms, and its marks are the means around their 10% and 90% points. Its count includes its share of the bonds, so a formally empty shell has one too.", "Energies are from the Fermi level, and states are counted down to −12 eV, or −17 for Mo 4d. A shell may have gaps between its marks, so its centre is a mean and needn't be a level. Weight in a distant band can pull a mark far out, and the centre too.", "Densities of states are of both spins, and are converged to about 5%, except beside narrow peaks and in dips. Those at the Fermi level are averaged over about 0.1 eV, so beside a steep edge they take in its tail.", "The rest of the states lies in shells that aren't named, such as most elements' outer s, or in no orbital, as between the atoms. Most metals' empty p shells aren't projected on, so their neighbours' counts and shares take in part of that weight.", "The remaining notes are on the crystal's structure and ground state.", "r²SCAN can give a metal moments that are too large, or that the real one lacks, and can choose the wrong order."], "values": {"filled_shells": {"Mo 4d": {"electrons_per_atom": 5.2, "centre_eV": -2.8, "lower_mark_eV": -5.1, "upper_mark_eV": -0.5}, "Mn 3d": {"electrons_per_atom": 5.5, "centre_eV": -2.77, "lower_mark_eV": -4.8, "upper_mark_eV": -0.8}, "Rh 4d": {"electrons_per_atom": 8.3, "centre_eV": -2.98, "lower_mark_eV": -5.0, "upper_mark_eV": -0.9}}, "states_at_the_fermi_level_per_eV_per_atom": 0.8, "mean_states_per_eV_per_atom_in_ranges_from_the_fermi_level": {"−1.5 to 0 eV": 1.14, "−0.3 to 0 eV": 1.06, "0 to 0.3 eV": 0.62, "0 to 1.5 eV": 0.68}, "shares_at_the_fermi_level_percent": {"Rh 4d": 38, "Mo 4d": 28, "Mn 3d": 19, "the rest": 15}, "states_at_the_fermi_level_per_eV_per_atom_of_its_element": {"Mo 4d": 0.9, "Mn 3d": 0.61, "Rh 4d": 0.61}}, "structure": {"cell": {"a": 3.889, "c": 7.471}, "sites": [["Mo", "2a", 0, 0, 0], ["Mn", "2b", 0, 0, 0.5], ["Rh", "4d", 0, 0.5, 0.25]], "relaxed_in": "r²SCAN", "starting_structure": "a calculated one from the Alexandria database"}, "ground_state": {"method": "r²SCAN", "program": "our DFT code", "energy_above_hull_meV_per_atom": 62, "magnetic_order": "antiferromagnetic"}, "notes_on_the_results": {"notes": ["Within 1.5 eV of the Fermi level the density of states, per eV and atom and averaged over about 0.1 eV, is highest (1.57) at −1.30 eV. Within 1.5 eV of the Fermi level it is lowest (0.50) at +0.40 eV."]}, "run_times": {"this_property": ["Our DFT code, r²SCAN single point with density of states (8 atoms, 405 k-points, 2,601-point k-mesh for the density of states, spin-polarised): 18 s on 16 vCPUs (AMD EPYC)."]}}